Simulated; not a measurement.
{"property": "capture of carriers at a defect's level", "host": "Hf₀.₅Zr₀.₅O₂ in hafnia's polar orthorhombic form, with Hf and Zr in alternate (001) planes", "formula": "HfZrO4", "space_group": "Pc", "defect": "Si on a site of Hf next to Si on a site of Hf", "symbol": "Si_Hf–Si_Hf", "level": "(+2/+1)", "method": "Every value is calculated by DFT, and not measured, in our plane-wave PAW DFT code. Each is under its method's name: the screened hybrid HSE06; DD-r²SCAN, which is r²SCAN with a share of 1/ε∞ = 0.205 of unscreened exact exchange; the middle-range hybrid HISS; or plain r²SCAN, whose gap is too narrow. The cell has 144 sites, on r²SCAN's lattice, with one mean-value k-point and smooth cutoffs centred on 510 eV (HSE06 and HISS) and 540 eV (DD-r²SCAN and r²SCAN). Each charge's start came from a search of many sites, shapes and spins in r²SCAN and HSE06, on an earlier build. HSE06 relaxed those starts. To find two states that a downhill path joins, one charge's structure is then given the other charge and relaxed. Each method relaxed both states at those spins, and followed each along the line through the minima, with closed shells kept unpolarised. Lower electronic states were searched for at both minima's structures, and not at the other points. The points take a looser SCF tolerance than the default, which moved a test's energy by under 0.2 meV. Where the carrier leaves its orbital on the defect, the difference of the two curves is extended as a straight line. Levels have Kumagai and Oba's correction (Phys. Rev. B 89, 195205), and count from that method's own band edges. The ions beyond the cell are added, as a second vibration that a point charge displaces, to the relaxation energies, Huang–Rhys factors, light, barriers and cross-sections. Cross-sections follow Alkauskas, Yan and Van de Walle (Phys. Rev. B 90, 075202), on each method's anharmonic curves. All take HSE06's electron–phonon coupling with the bands within 26 meV of the edge, uncorrected for the cell's charge, and a point charge's Sommerfeld factor at HSE06's harmonic mean mass. That analysis is by our own code. There is no spin–orbit coupling, dispersion term, vibrational entropy or narrowing of the gap by vibrations.", "lab_check": {"result": "This kind missed most of the marks that were set before it was compared with measurements. Only its levels passed. The figures are HSE06's, mostly for Si, Ge and GaN, and no gate oxide or silicon nitride was checked.", "levels": "Passed in HSE06 and DD-r²SCAN, and missed in the other two. 55 of 57 were found, and missed by 0.13 eV on average (10% of the gap), and by up to 0.67. DD-r²SCAN's missed by 0.13, HISS's by 0.18 and r²SCAN's by 0.28. Differences within a host missed by 0.14 eV, which is 90% of their mean size, though those over 0.2 eV had the right sign in 93% of pairs. The only three in oxides (Ga₂O₃ and ZnO) were all about 0.4 eV too shallow (34 to 71% of their depth). HSE06's gaps of GaN and AlN are 8% too narrow, and the other hybrids' 5 to 16% too wide. Oxides' gaps may be further off.", "relaxation_energies": "Missed. 20 were too large by 0.17 eV on average (53% of the measured mean), as an offset and not a factor, and the other hybrids' were larger still. In GaN about 0.07 eV of that comes from how the measured ones are defined. Changes within a host were good to 28%, and those over 0.1 eV had the right sign in 96% of pairs. Ten phonon energies were 37% too low, largely as they leave out the ions beyond the cell.", "light": "Missed. All 16 energies were too low, by 0.45 eV on average (17%; DD-r²SCAN's missed by 12% and HISS's by 11%) and by up to 1.3 in ZnO, though changes over 0.2 eV within a host all had the right sign. Ten widths in GaN were within 11% on average, but their order was unreliable.", "cross_sections": "Missed badly. 30 of 44 got a value. The 16 that release under three times their relaxation energy were off by a median factor of 10, and by up to 10⁵. The other 14 were off by a median factor of about 6,000, and by up to 10¹⁰ or more, nearly all too low, as were all 7 at attractive centres.", "barriers": "Missed. The cross-sections' own had a value for only 11, which missed by 0.02 eV on average, or as much as their size. Of the 16 classical barriers on the curves, 8 were under 0.1 eV, and the rest were 0.12 to 2.3 eV. So a high barrier or a small cross-section here doesn't show that the real capture is slow."}, "known_error": "A random sample, of 69 levels of 25 defects, was repeated in HSE06 in a cell about twice as large, at one k-point. In gaps over 2 eV the levels moved by 0.3% of the gap on average, the relaxation energies by 1.5% of their mean and the barriers by 5% of theirs. In narrower gaps those were 1.3%, 7% and 27%, the last mostly in a few cases. Cross-sections typically moved under twofold, but at worst by over 10⁵ (in Ge). By the later, fuller set of those repeats, about one in nine distances between the minima, and one in seven Huang–Rhys factors, moved by 10% or more. Searching 26 crossings in all coordinates changed their barriers by about 20% of their mean, and lowered 5 by over 0.1 eV. In a small cell, VASP's HSE06 repeated 172 sums of the two relaxation energies to 0.3% of their mean in the wider gaps, and to 0.5% in the narrower. In one more it ended in another electronic state, and was 55% higher. A barrier that rests on an extended curve is rough. Searching 61 defects again, with three times the random moves, found a lower state at 7 of their 183 stable charges (4%).", "definitions": "Q is the mass-weighted distance along the straight line from the higher charge's minimum (x = 0) to the lower's (x = 1). A charge's relaxation energy is its energy at the other's structure above its own minimum. Its phonon energy is from the cell's curvature along Q about that minimum, and its Huang–Rhys factor counts the phonons in its relaxation. A barrier on the curves is the least classical energy at which the two states meet, with the carrier at its band's edge. Tunnelling or a crossing off the line can make a real activation energy far lower, and a repulsive centre's field adds to it. Marcus's is (released − λ)²/4λ, for the mean relaxation energy λ, where the two are within twofold. A capture is inverted if it releases more than the final charge's relaxation energy. Light's energies are vertical ones, between the level and that band's edge. They're given where they lie in the gap and both charges keep the carrier on the defect, and don't show that it glows. A width is at half height, for a Gaussian. It takes one vibration along the line for all those in the cell, and so is narrower than they would give wherever soft and stiff ones both take part. A cross-section is for direct capture by many phonons alone, into one final structure, and is the coefficient over √(3kT/m), with the density-of-states mass. It leaves out capture through excited or hydrogen-like states, other vibrations, Auger capture and light, so a real one can be far larger. The carrier is taken to be in its band, though many oxides trap holes by themselves. A host's atom between the sites, with an empty site beside it, has sometimes just swung aside by about 1 Å, with its bonds whole. A small v is a vacancy.", "notes_with_values_in_HSE06_unless_they_name_another_method": ["In this host HSE06 traps a hole with no defect, about 0.35 eV from its band's edge. So a defect binds one only by as much as its level is deeper than that.", "Some of these results are doubtful; see the notes after them."], "band_gap_eV": {"HSE06": 5.62, "DD-r²SCAN": 6.33, "HISS": 6.49, "r²SCAN": 4.47}, "level_above_valence_band_eV": {"HSE06": 0.83, "DD-r²SCAN": 1.19, "HISS": 1.27, "r²SCAN": 0.2}, "distance_between_the_minima_u½Å": {"HSE06": 5.73, "DD-r²SCAN": 5.78, "HISS": 5.83, "r²SCAN": 5.51}, "longest_move_of_an_atom_Å": {"HSE06": 0.91, "DD-r²SCAN": 0.91, "HISS": 0.91, "r²SCAN": 0.88}, "part_of_each_relaxation_energy_from_ions_beyond_the_cell_eV": 0.29, "states": [{"charge": 2, "net_spin_μB": 2, "structure_in_HSE06": "One Si lies 0.42 Å from a 7-fold site of Hf, with 5 O at 1.68 to 1.82 Å. One Si lies 0.30 Å from a 7-fold site of Hf, with 4 O at 1.66 to 1.69 Å. Those two atoms are 4.18 Å apart. Of the host's other atoms, these have drawn apart: Hf–O from 2.25 to 3.02 Å.", "relaxation_is_a_rough_one_from_an_extended_curve_in": "HSE06, DD-r²SCAN, HISS and r²SCAN", "relaxation_energy_eV": {"HSE06": 1.57, "DD-r²SCAN": 1.66, "HISS": 1.68, "r²SCAN": 1.39}, "phonon_energy_meV": {"HSE06": 25, "DD-r²SCAN": 25, "HISS": 26, "r²SCAN": 23}, "Huang_Rhys_factor": {"HSE06": 55.0, "DD-r²SCAN": 58.0, "HISS": 57.0, "r²SCAN": 52.0}}, {"charge": 1, "net_spin_μB": 1, "structure_in_HSE06": "One Si lies 0.39 Å from a 7-fold site of Hf, with 5 O at 1.68 to 1.81 Å. One Si lies on a 7-fold site of Hf, with 4 O at 1.66 to 1.69 Å. Those two atoms are 4.13 Å apart. Of the host's other atoms, these have drawn together: Zr–O from 3.23 to 2.37 Å. Of the host's other atoms, these have drawn apart: Hf–O from 2.25 to 2.97 Å.", "relaxation_energy_eV": {"HSE06": 1.86, "DD-r²SCAN": 1.92, "HISS": 2.03, "r²SCAN": 1.43}, "phonon_energy_meV": {"HSE06": 28, "DD-r²SCAN": 28, "HISS": 29, "r²SCAN": 26}, "Huang_Rhys_factor": {"HSE06": 60.0, "DD-r²SCAN": 61.0, "HISS": 63.0, "r²SCAN": 47.0}}], "electron_capture": {"reaction": "Si_Hf–Si_Hf(+2) + e⁻ → Si_Hf–Si_Hf(+1)", "centre": "attractive", "energy_released_eV": {"HSE06": 4.79, "DD-r²SCAN": 5.15, "HISS": 5.23, "r²SCAN": 4.26}, "barrier_rests_on_an_extended_curve_in": "HSE06, DD-r²SCAN and HISS", "barrier_on_the_curves_eV": {"r²SCAN": "not found, as too few points count"}, "Marcus's_barrier_eV": {"HSE06": 1.37, "DD-r²SCAN": 1.58, "HISS": 1.54, "r²SCAN": 1.44}, "emitted_light_eV": {"HSE06": 2.92, "DD-r²SCAN": 3.23, "HISS": 3.2, "r²SCAN": 2.83}, "its_width_at_0_K_eV": {"HSE06": 0.54, "DD-r²SCAN": 0.55, "HISS": 0.56, "r²SCAN": 0.43}, "doubts_on_the_cross_section": "An attractive centre often captures much faster through its hydrogen-like states.", "direct_multiphonon_cross_section_at_300_K_cm²": {"HSE06": "under 1e-24", "DD-r²SCAN": "under 1e-24", "HISS": "under 1e-24"}, "in_HSE06": {"coupling_eV_per_u½Å": 0.019, "coupling_taken_at": "Si_Hf–Si_Hf(+2)", "Sommerfeld_factor_at_300_K": 18.0}}, "hole_capture": {"reaction": "Si_Hf–Si_Hf(+1) + h⁺ → Si_Hf–Si_Hf(+2)", "centre": "repulsive", "energy_released_eV": {"HSE06": 0.83, "DD-r²SCAN": 1.19, "HISS": 1.27, "r²SCAN": 0.2}, "barrier_rests_on_an_extended_curve_in": "HSE06, DD-r²SCAN, HISS and r²SCAN", "barrier_on_the_curves_eV": {"DD-r²SCAN": 0.06, "HISS": 0.05}, "Marcus's_barrier_eV": {"HSE06": 0.11, "DD-r²SCAN": 0.05, "HISS": 0.05, "r²SCAN": 0.26}, "absorbed_light_that_frees_the_carrier_eV": {"HSE06": 2.7, "DD-r²SCAN": 3.1, "HISS": 3.3, "r²SCAN": 1.63}, "direct_multiphonon_cross_section_at_300_K_cm²": {"HSE06": 8.4e-19, "DD-r²SCAN": 1.6e-17, "HISS": 2.3e-17, "r²SCAN": 7.8e-22}, "its_range_among_the_hybrids_in_decades": 1.4, "in_HSE06": {"coupling_eV_per_u½Å": 0.0077, "coupling_taken_at": "Si_Hf–Si_Hf(+2)", "Sommerfeld_factor_at_300_K": 0.016, "coefficient_at_300_K_cm³_per_s": 6.2e-12, "cross_section_cm²": {"150 K": 1.8e-20, "450 K": 4.5e-18}, "its_activation_energy_near_300_K_eV": 0.12}}, "agreement_between_methods": {"the_level_lies": {"in the gap's lower half": "HSE06, DD-r²SCAN, HISS and r²SCAN"}, "the_lower_barrier_on_the_curves_is": {"the hole's": "HSE06, DD-r²SCAN and HISS"}, "the_electron's_capture_is": {"inverted": "HSE06, DD-r²SCAN, HISS and r²SCAN"}, "the_hole's_capture_is": {"not inverted": "HSE06, DD-r²SCAN, HISS and r²SCAN"}, "range_of_λ_among_the_hybrids_as_percent_of_its_mean": 8}, "atoms_in_HSE06": {"orbital_that_takes_the_carrier": "By Löwdin's projections at x = 0.5 and one k-point, which can make like atoms differ, it has 45% on O12 (mostly p), 28% on O15 (mostly p) and 5% on O2 (mostly p), and 9% on the half of the atoms that is furthest from the defect.", "bonds_and_near_distances_that_change_most_Å_from_+2_to_+1": ["Zr2–O12 3.494 → 2.371", "O9–O12 3.33 → 3.94", "O12–O15 2.16 → 2.67", "Zr1–O15 3.096 → 2.939", "Hf1–O13 2.211 → 2.355", "Zr1–O14 2.247 → 2.389", "Zr2–O17 2.110 → 2.239", "O13–Zr3 2.327 → 2.205"], "columns": "atom | place at x = 0, in Å from the defect's middle | move to x = 1, in Å | moments at x = 0 and 1, in μB | Bader charges likewise", "nearest_atoms": ["Si1 | 1.53 1.43 -0.09 | 0.00 -0.03 0.00 | 0.01 0.01 | 3.30 3.30", "Si2 | -1.53 -1.43 0.09 | 0.02 0.01 -0.02 | 0.01 0.00 | 3.28 3.29", "O1 | -2.17 -2.75 -0.68 | -0.08 0.04 0.01 | 0.00 0.00 | -1.56 -1.55", "O2 | -0.73 -0.56 -1.08 | -0.01 0.04 -0.02 | 0.13 0.06 | -1.47 -1.51", "O3 | 0.50 2.57 -0.76 | 0.00 -0.03 -0.01 | 0.00 0.00 | -1.54 -1.55", "O4 | -0.69 -2.11 1.38 | 0.04 0.02 -0.04 | 0.02 0.01 | -1.55 -1.56", "O5 | -2.50 -0.37 0.99 | 0.02 0.01 -0.01 | 0.00 0.00 | -1.55 -1.55", "O6 | 1.89 0.20 -1.26 | -0.02 -0.08 0.04 | 0.00 0.00 | -1.50 -1.52", "O7 | 1.84 2.01 1.53 | 0.00 -0.01 0.00 | 0.19 0.24 | -1.41 -1.37", "O8 | 3.01 2.14 -0.69 | -0.01 -0.03 -0.01 | 0.00 0.00 | -1.49 -1.50", "O9 | 0.36 0.46 0.91 | 0.02 0.01 0.05 | 0.68 0.65 | -1.00 -1.03", "O10 | 2.75 -0.39 1.27 | 0.02 0.01 0.02 | 0.00 0.00 | -1.35 -1.35", "O11 | -3.20 -0.06 -1.47 | -0.01 0.02 -0.02 | 0.00 0.00 | -1.31 -1.32", "O12 | 0.95 -2.36 -0.77 | -0.63 -0.46 -0.46 | 0.57 0.00 | -0.95 -1.33", "Zr1 | 0.99 -1.26 -2.51 | -0.06 -0.09 0.05 | 0.00 0.00 | 2.76 2.76", "Zr2 | -1.58 -3.96 -2.56 | 0.13 0.10 0.15 | 0.00 0.00 | 2.75 2.77", "O13 | -0.25 -4.94 -1.24 | -0.07 -0.25 -0.03 | 0.00 0.00 | -1.39 -1.36", "Hf1 | 1.37 -4.15 0.03 | -0.05 0.12 -0.08 | 0.00 0.00 | 2.77 2.77", "O14 | 2.60 -0.30 -3.75 | 0.03 0.02 -0.01 | 0.00 0.00 | -1.38 -1.38", "O15 | 3.04 -2.89 -0.84 | -0.07 0.09 -0.06 | 0.32 0.00 | -1.19 -1.40", "O16 | 1.92 -2.94 -3.38 | 0.03 0.04 -0.09 | 0.00 0.00 | -1.36 -1.36", "O17 | -2.60 -5.34 -3.80 | 0.06 0.04 0.05 | 0.00 0.00 | -1.38 -1.39", "Zr3 | 1.01 -6.37 -2.58 | -0.01 -0.03 0.03 | 0.00 0.00 | 2.75 2.75"]}, "curves_in_HSE06": {"columns": "x | Q in u½Å | the cell's energy in eV above its own minimum, of Si_Hf–Si_Hf(+2) | of Si_Hf–Si_Hf(+1). Brackets mark a point that the curve leaves out, as one charge's electrons are changing their state there or before it, and a dash one that wasn't obtained.", "points": ["-0.95 | -5.43 | 2.572 | –", "-0.69 | -3.98 | 1.392 | –", "-0.46 | -2.66 | 0.611 | –", "-0.25 | -1.43 | 0.170 | (1.872)", "0.00 | 0.00 | 0.000 | 1.579", "0.12 | 0.72 | 0.036 | 1.189", "0.25 | 1.43 | 0.134 | 0.869", "0.38 | 2.15 | 0.276 | 0.613", "0.50 | 2.86 | 0.441 | 0.411", "0.62 | 3.58 | 0.610 | 0.250", "0.75 | 4.30 | (0.758) | 0.124", "0.88 | 5.01 | (0.847) | 0.036", "1.00 | 5.73 | (0.912) | 0.000", "1.26 | 7.20 | (1.254) | 0.278", "1.36 | 7.78 | – | 0.650", "1.48 | 8.48 | – | 1.475", "1.58 | 9.07 | – | 2.689"]}, "host_crystal": {"primitive_cell_Å": ["0.0000 5.0511 0.0000", "-0.0077 0.0000 5.0781", "5.2654 0.0000 -0.0080"], "supercell_matrix": [[-2, 1, -1], [1, -2, -1], [-1, -2, 1]], "nearest_image_Å": 12.5, "means_over_directions_in_r²SCAN": {"optical_permittivity": 4.88, "static_permittivity": 23.6, "mean_longitudinal_optical_phonon_meV": 83}, "masses_of_one_band_and_valley_in_HSE06": {"electron": {"density_of_states": 1.8, "harmonic_mean": 1.8}, "hole": {"density_of_states": 2.5, "harmonic_mean": 1.7}}}, "notes_on_the_results": {"notes_with_values_in_HSE06_unless_they_name_another_method": ["The search for starts, in HSE06 or r²SCAN, met a state well under its own lowest Si_Hf–Si_Hf(+2), at this charge or another, in which the host had rearranged further or another defect had formed. That state wasn't taken as a start.", "This Si_Hf–Si_Hf(+1) lies 0.08 eV above the lowest that was found at that charge, and so is metastable. The level between the two charges' lowest states is at 0.75 eV from the valence band's edge.", "The search for starts, in HSE06 or r²SCAN, met a state well under its own lowest Si_Hf–Si_Hf(+1), at this charge or another, in which the host had rearranged further or another defect had formed. That state wasn't taken as a start.", "In HSE06, DD-r²SCAN, HISS and r²SCAN an atom moves by over 0.6 Å, so one straight vibration describes the change only roughly."]}, "run_times": ["HSE06 relaxation and search for lower electronic states in our DFT code, 4 runs (144 atoms): 34 to 67 s each on one H100.", "HSE06 in our DFT code: both charges' relaxations, the points of both curves, and the searches for lower electronic states (144 atoms): 303 s on one H100.", "HSE06 relaxation of the perfect supercell, and band edges in the primitive cell, in our DFT code (144 atoms): 24 s on one H200.", "HSE06 electron–phonon couplings with the band edges in our DFT code (144 atoms): 108 s on one H100.", "DD-r²SCAN in our DFT code: both charges' relaxations, the points of both curves, and the searches for lower electronic states (144 atoms): 417 s on one H100.", "DD-r²SCAN relaxation of the perfect supercell, and band edges in the primitive cell, in our DFT code (144 atoms): 24 s on one H200.", "HISS in our DFT code: both charges' relaxations, the points of both curves, and the searches for lower electronic states (144 atoms): 461 s on one H100.", "HISS relaxation of the perfect supercell, and band edges in the primitive cell, in our DFT code (144 atoms): 34 s on one H200.", "r²SCAN in our DFT code: both charges' relaxations, the points of both curves, and the searches for lower electronic states (144 atoms): 1,495 s on 32 vCPUs (Intel Xeon 6975P-C).", "r²SCAN relaxation of the perfect supercell, and band edges in the primitive cell, in our DFT code (144 atoms): 17 s on 32 vCPUs (AMD EPYC)."]}